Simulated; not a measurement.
{"formula": "Zn2SeS", "space_group": "P3m1", "property": "point defect", "of": {"defect": "S on Se's site"}, "method": {"name": "r²SCAN supercell at one k-point, searched from several starting structures in PBEsol, corrected for its size, and set against HSE06's band edges", "program": "VASP 6.6.1, with our DFT code for the band edges and the permittivity, and pydefect 0.10.1 for the correction", "known_error": "This sort of defect wasn't checked systematically, but donors' levels deeper than 0.1 eV were 0.4 eV from measured ones on average, and anion vacancies' 0.6 eV; formation energies were 0.5 eV off for Schottky and Frenkel pairs, nearly all in halides, and a like calculation of neutral oxygen vacancies was 0.8 eV off."}, "notes": ["Charges from +2 to −2 were calculated, in a supercell of 48 atoms whose images lie 10.1 Å apart. There, at one mean-value k-point, away from Γ, VASP relaxed 15 defect structures with PBEsol, and then, with r²SCAN, the best at each charge that the defect held. A relaxation stops, often at its first step in the second functional, once it is predicted to gain under 4 meV more in the first or 8 meV in the second, and that gain is counted. One that runs out of steps may have up to 50 meV left. The size correction (after Kumagai and Oba) uses a static permittivity of 8.7 to 9.2 by axis.", "An electron that might trap itself beside it wasn't sought. Only the nearest neighbours are listed, so longer bonds may be left out. HSE06 often makes so wide a gap too narrow, by a few tenths of an eV or, in the widest, by over 2 eV, so levels may lie further from one edge or both than is given, and one just inside the true gap may be missed. The edges' error also passes into the formation energies of charged states, and of those with a shallow or localised carrier.", "The remaining notes are on the crystal's structure and ground state.", "The gap in r²SCAN is typically 20 to 30% too narrow, by our tests."], "caution": "Some of these results are doubtful; see the notes after them.", "values": {"host_band_gap_eV": 2.66, "stable_charges": [0], "transition_levels": [], "formation_energy_with_fermi_level_at_valence_band_top_eV": {"0": -0.05}, "formation_energy_with_fermi_level_in_mid_gap_eV": -0.05, "growth_for_these_energies": {"favours_the_defect": "most", "chemical_potentials_from_elements_at_0_K_eV": {"S": -1.96, "Se": -1.7}, "in_equilibrium_with": ["the phases into which the crystal would decompose, in its place", "solid ZnS from the Materials Project"]}}, "structure": {"cell": {"a": 3.903, "c": 6.411}, "sites": [["Zn", "1a", 0, 0, 0], ["Zn", "1b", "1/3", "2/3", 0.4775], ["Se", "1a", 0, 0, 0.6166], ["S", "1b", "1/3", "2/3", 0.1136]], "relaxed_in": "r²SCAN", "starting_structure": "a calculated one from the Open Quantum Materials Database"}, "ground_state": {"method": "r²SCAN", "program": "our DFT code", "energy_above_hull_meV_per_atom": 16, "magnetic_order": "none"}, "notes_on_the_results": {"notes": ["Aligned by the mean electrostatic potential, HSE06's valence-band top lies 0.36 eV below r²SCAN's, and its conduction-band bottom 0.21 eV above r²SCAN's, whose gap is 2.08 eV with the supercell's settings. Unless it is said below, a deep level stays put while those edges move, so its depth changes by that edge's shift.", "The defect is neutral at every Fermi level, with no level in the gap.", "At a charge of 0, it has 4 Zn at 2.33 to 2.37 Å, where Se had 4 Zn at 2.42 to 2.46 Å.", "These energies put the crystal 16 meV per atom above its competing phases of other formulas, which is within the functional's error, so it is taken as level with them, which narrows the chemical potentials' range or fixes them.", "With the Fermi level at the valence-band top, the formation energy is 1.60 eV at a charge of +2. By these runs that charge is never stable, and in a larger cell the defect may not keep it.", "When neutral it costs about nothing, so it mixes freely with the host.", "The remaining notes are on the crystal's structure and ground state.", "Another structure of this formula, one from the Materials Project in space group P-4m2, lies 6 meV per atom below the crystal."]}, "run_times": {"this_property": ["Our DFT code, r²SCAN single point (4 atoms, 144 k-points): 4 s on 4 vCPUs (AMD EPYC).", "Our DFT code, HSE06 single point (4 atoms, 144 k-points): 11 s on 16 vCPUs (AMD EPYC).", "Our DFT code, r²SCAN single point with band energies (4 atoms, 288 k-points, bands at 4 k-points): 7 s on 4 vCPUs (AMD EPYC).", "Our DFT code, r²SCAN DFPT Γ-point phonons, permittivity and Born charges with their ground state (4 atoms, 240 k-points, further k-points of its own for the field's response): 36 s on 4 vCPUs (AMD EPYC).", "pydefect, finite-size charge corrections, 14 runs: 2 to 3 s each on 4 vCPUs (AMD EPYC), summing to 41 s.", "Its runs, timed or not, include those on the perfect crystal, and any on an element, but not those behind its hull of competing phases."]}}